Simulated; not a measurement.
{"formula": "BaCaNiF6", "space_group": "P-31c", "property": "phonon spectrum", "method": {"name": "harmonic phonons by finite displacements in r²SCAN+U", "program": "Our DFT code for the forces and phonopy 4.13 for the interpolation, with our own scripts for the force constants and sums", "known_error": "In our tests of r²SCAN, 11 of 136 crystals with a measured structure had an imaginary mode, and in 7 crystals whose lowest mode was at 20i to 73i cm⁻¹, VASP's lay within 9 cm⁻¹ of it."}, "notes": ["The force constants are from frozen waves at 4 distinct wavevectors, on a superlattice that is at least 11 Å across.", "The LO–TO splitting is from Born charges and ε∞ found by perturbation theory in our DFT code with PBEsol+U, on the crystal as relaxed in PBEsol+U, with a U of 6.2 eV on Ni, so the longitudinal modes and the highest frequency are less sure than the rest.", "The optical frequencies at Γ are without the shift of the longitudinal modes.", "The zone's boundary is listed only where a wave doubles the cell.", "The dispersion's lines are in the reciprocal axes of the conventional cell, and run from Γ up to the wave that doubles the primitive cell. A point with * is interpolated, which is least sure for the lowest branches, and can make a real mode imaginary. At ζ = 0 the longitudinal modes have their shift for that direction.", "A negative frequency is an imaginary one.", "The remaining notes are on the crystal's structure and ground state.", "In our tests on five chlorides and bromides, the gap in r²SCAN with a U was up to 1.5 eV too narrow. We have tested no fluoride, whose gap may be several eV too narrow.", "r²SCAN+U can choose the wrong magnetic order, or give one to a crystal that really has none."], "caution": "Some of these results are doubtful; see the notes after them.", "structure": {"cell": {"a": 5.627, "c": 11.03}, "sites": [["Ba", "2b", 0, 0, 0], ["Ca", "2c", "1/3", "2/3", 0.25], ["Ni", "2d", "2/3", "1/3", 0.25], ["F", "12i", 0.03, 0.3807, 0.6457]], "relaxed_in": "r²SCAN+U (U = 2.4 eV on Ni)", "starting_structure": "a calculated one from the Alexandria database"}, "values": {"has_imaginary_modes": true, "most_imaginary_frequency_cm-1": -29, "most_imaginary_at": "M", "highest_frequency_cm-1": 470, "optical_frequencies_at_gamma_cm-1": [41, 76, 76, 80, 80, 81, 91, 91, 113, 113, 114, 114, 124, 138, 158, 170, 180, 180, 190, 190, 192, 202, 204, 247, 247, 249, 249, 283, 283, 286, 286, 300, 300, 308, 308, 340, 341, 343, 343, 347, 347, 362, 367, 372, 376, 376, 384, 384, 433, 435, 468], "highest_longitudinal_frequency_at_gamma_cm-1": 469, "frequencies_at_zone_boundary_cm-1": {"M": [-29, 28, 42, 53, 67, 68, 75, 79, 86, 92, 105, 111, 112, 115, 138, 146, 148, 156, 159, 175, 177, 178, 190, 190, 196, 214, 217, 228, 248, 250, 285, 286, 291, 292, 305, 310, 324, 328, 336, 342, 347, 353, 364, 364, 365, 369, 375, 381, 384, 393, 409, 430, 443, 452], "L": [25, 25, 52, 52, 58, 58, 75, 75, 88, 88, 110, 110, 114, 114, 143, 143, 156, 156, 158, 158, 176, 176, 192, 192, 208, 208, 223, 223, 249, 249, 285, 285, 292, 292, 312, 312, 320, 320, 339, 339, 349, 349, 360, 360, 367, 367, 381, 381, 389, 389, 424, 424, 445, 445], "A": [42, 42, 42, 42, 57, 57, 96, 96, 96, 96, 99, 99, 110, 110, 110, 110, 153, 153, 180, 180, 185, 185, 185, 185, 209, 209, 248, 248, 248, 248, 284, 284, 284, 284, 304, 304, 304, 304, 341, 341, 345, 345, 345, 345, 370, 370, 380, 380, 380, 380, 434, 434, 470, 470]}, "dispersion_cm-1": {"(ζ, 0, 0)": {"ζ = 0": [0, 0, 0, 41, 76, 76, 81, 81, 81, 91, 96, 113, 114, 114, 124, 131, 138, 158, 170, 180, 186, 190, 190, 192, 202, 204, 247, 248, 249, 249, 283, 283, 286, 286, 300, 303, 308, 308, 340, 341, 343, 347, 347, 362, 367, 372, 376, 376, 384, 384, 433, 435, 465, 468], "ζ = 1/4*": [13, 36, 50, 62, 64, 69, 72, 73, 82, 90, 103, 108, 112, 118, 119, 137, 142, 150, 160, 177, 185, 191, 199, 200, 200, 208, 229, 231, 247, 249, 283, 285, 288, 292, 306, 307, 311, 314, 339, 341, 345, 347, 356, 360, 373, 376, 379, 381, 383, 384, 432, 436, 438, 460], "ζ = 1/2": [-29, 28, 42, 53, 67, 68, 75, 79, 86, 92, 105, 111, 112, 115, 138, 146, 148, 156, 159, 175, 177, 178, 190, 190, 196, 214, 217, 228, 248, 250, 285, 286, 291, 292, 305, 310, 324, 328, 336, 342, 347, 353, 364, 364, 365, 369, 375, 381, 384, 393, 409, 430, 443, 452]}, "(ζ, ζ, 0)": {"ζ = 0": [0, 0, 0, 41, 76, 76, 81, 81, 81, 91, 96, 113, 114, 114, 124, 131, 138, 158, 170, 180, 186, 190, 190, 192, 202, 204, 247, 248, 249, 249, 283, 283, 286, 286, 300, 303, 308, 308, 340, 341, 343, 347, 347, 362, 367, 372, 376, 376, 384, 384, 433, 435, 465, 468], "ζ = 1/3*": [36, 36, 57, 57, 62, 62, 76, 79, 79, 81, 90, 101, 114, 118, 142, 142, 160, 160, 166, 166, 177, 177, 191, 194, 204, 204, 222, 222, 242, 246, 277, 278, 298, 298, 312, 312, 330, 334, 334, 342, 345, 353, 355, 355, 371, 371, 375, 375, 394, 394, 409, 436, 442, 442], "ζ = 1/2": [-29, 28, 42, 53, 67, 68, 75, 79, 86, 92, 105, 111, 112, 115, 138, 146, 148, 156, 159, 175, 177, 178, 190, 190, 196, 214, 217, 228, 248, 250, 285, 286, 291, 292, 305, 310, 324, 328, 336, 342, 347, 353, 364, 364, 365, 369, 375, 381, 384, 393, 409, 430, 443, 452]}, "(0, 0, ζ)": {"ζ = 0": [0, 0, 0, 76, 76, 80, 81, 81, 81, 91, 91, 113, 113, 114, 114, 124, 138, 160, 170, 180, 180, 190, 190, 192, 204, 211, 247, 247, 249, 249, 283, 283, 286, 286, 300, 300, 308, 308, 341, 341, 343, 343, 347, 347, 367, 372, 376, 376, 384, 384, 433, 435, 468, 469], "ζ = 1/4*": [22, 22, 31, 61, 61, 75, 86, 92, 92, 93, 93, 110, 110, 113, 113, 115, 144, 158, 173, 182, 182, 188, 189, 189, 206, 211, 248, 248, 249, 249, 283, 283, 286, 286, 302, 302, 307, 307, 341, 341, 343, 343, 346, 346, 368, 371, 377, 377, 383, 383, 434, 435, 469, 470], "ζ = 1/2": [42, 42, 42, 42, 57, 57, 96, 96, 96, 96, 99, 99, 110, 110, 110, 110, 153, 153, 180, 180, 185, 185, 185, 185, 209, 209, 248, 248, 248, 248, 284, 284, 284, 284, 304, 304, 304, 304, 341, 341, 345, 345, 345, 345, 370, 370, 380, 380, 380, 380, 434, 434, 470, 470]}}, "density_of_states": {"bin_width_cm-1": 25, "percent_of_modes": [1, 4, 7, 7, 8, 5, 5, 8, 5, 5, 0, 7, 6, 8, 7, 8, 1, 5, 1], "percent_imaginary": 0.2}, "mean_frequency_cm-1": null, "zero_point_energy_meV_per_atom": null, "vibrational_entropy_J_per_K_mol_atoms": null, "isochoric_heat_capacity_J_per_K_mol_atoms": null}, "ground_state": {"method": "r²SCAN+U", "program": "our DFT code", "energy_above_hull_meV_per_atom": 75, "magnetic_order": "ferromagnetic", "kind_of_order_is_decided_in_this_method": false}, "notes_on_the_results": {"notes": ["There are imaginary modes at 1 of the 4 wavevectors that were calculated. The lowest calculated mode is 29i cm⁻¹ at M. It has 50% of its kinetic energy on Ba and 36% on F, and moves the atoms mostly perpendicular to c. So the crystal would distort at 0 K, unless zero-point motion prevents it. Heat can make such a structure stable, which harmonic phonons can't show.", "The sums over the modes don't count as values, since they need every mode to be real. With every imaginary mode, which is 0.2% of all, taken as a real one of the same size, the sums over the zone give a mean frequency of 233 cm⁻¹, a zero-point energy of 43.4 meV per atom, and at 298 K an entropy of 28.6 and a heat capacity of 22.0 J/(K·mol of atoms). The lowest gap in the spectrum runs from 250 to 277 cm⁻¹.", "The forces are those of its calculated ferromagnetic order at 0 K.", "The remaining notes are on the crystal's structure and ground state.", "The magnetic order is undecided, since the lowest states are too close to rank with confidence."]}, "run_times": {"this_property": ["Our DFT code, r²SCAN+U single point (18 atoms, 32 k-points, spin-polarised): 25 s on 4 vCPUs (AMD EPYC).", "Our DFT code, r²SCAN+U single point, 47 runs (spin-polarised): from 12 s (18 atoms, 32 k-points) to 38 s (36 atoms, 16 k-points) on 16 vCPUs (AMD EPYC), summing to 20 min.", "Our DFT code, PBEsol+U single point, 2 runs (18 atoms, spin-polarised): 11 s (32 k-points) and 24 s (196 k-points) on 4 vCPUs (AMD EPYC).", "Our DFT code, PBEsol+U relaxation (18 atoms, 32 k-points, spin-polarised, 5 steps): 17 s on 4 vCPUs (Intel Xeon).", "Our DFT code, PBEsol+U single point with band energies, 2 runs (18 atoms, 196 k-points, spin-polarised): 19 s (bands at 37 k-points) and 19 s (bands at 27 k-points) on 16 vCPUs (AMD EPYC).", "Our DFT code, PBEsol+U DFPT permittivity and Born charges with their ground state (18 atoms, 48 k-points, further k-points of its own for the field's response, spin-polarised): 29 s on 16 vCPUs (AMD EPYC).", "phonopy, phonon spectrum and thermal properties from given force constants (18 atoms): 4 s on 4 vCPUs (AMD EPYC).", "phonopy, phonon density of states from given force constants (18 atoms): 3 s on 4 vCPUs (AMD EPYC).", "phonopy, phonon dispersion from given force constants (18 atoms): 2 s on 4 vCPUs (AMD EPYC).", "Together these used 5.7 vCPU-hours."]}}